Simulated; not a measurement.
{"formula": "RbK2Te3", "space_group": "Cmcm", "property": "Bader charges", "method": {"name": "r²SCAN+rVV10, with Bader's analysis of the density", "program": "our DFT code", "known_error": "In our tests on over 100 crystals, our DFT code's and VASP's mean charges of an element differed by 0.01 e in the median, and by about 0.3 e at most, in perchlorates, where our DFT code's match a calculation with all the electrons."}, "notes": ["Sites are numbered by element in the order of the structure's list, and are given only where an element's atoms differ by 0.05 e or more.", "A Bader charge is not an oxidation state: in a salt it's usually smaller, and in an alloy it also counts how the atoms share the space.", "Our own script averages the atoms' charges, and gives any maximum of the density on a bond between two like atoms of a non-metal or metalloid to those atoms.", "Electrons between the atoms, as in an electride, count as an atom's unless the density has a maximum there.", "The values leave out spin–orbit coupling."], "values": {"mean_charges_e": {"Rb": 0.79, "K": 0.79, "Te": -0.79}, "charges_of_unlike_sites_e": {"Te1": -0.73, "Te2": -0.82}, "mean_basin_volumes_Å3": {"Rb": 32.2, "K": 24.6, "Te": 55.3}}, "structure": {"cell": {"a": 17.669, "b": 9.615, "c": 6.1}, "sites": [["Rb", "4c", 0, 0.1684, 0.25], ["K", "8g", 0.1793, 0.6725, 0.25], ["Te", "4c", 0, 0.5414, 0.25], ["Te", "8e", 0.1679, 0, 0]], "relaxed_in": "r²SCAN+rVV10", "starting_structure": "a calculated one from the Alexandria database"}, "ground_state": {"method": "r²SCAN+rVV10", "program": "our DFT code", "energy_above_hull_meV_per_atom": 77, "magnetic_order": "none"}, "notes_on_the_results": {"notes": ["The basins leave out 5% of the cell, where the density is under 0.001 electrons per bohr³."]}, "run_times": {"this_property": ["Our DFT code, r²SCAN+rVV10 single point with Bader charges (12 atoms, 180 k-points): 24 s on 16 vCPUs (Intel Xeon)."]}}